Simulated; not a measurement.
{"material": "TaAl₃ on InGaAs₂(001)", "family": "metallic compounds on III–V and II–VI semiconductors", "design": {"semiconductor": "InGaAs2", "face": "(001)", "contact": "TaAl3"}, "name": "TaAl₃ on InGaAs₂(001)", "semiconductor": "InGaAs2", "semiconductor_face": "(001)", "contact": "TaAl3", "contact_structure": "relaxed from COD 4312726", "contact_space_group": "I4/mmm", "spin": "none, so any magnetic order is left out", "terminating_element": null, "segregated_element": null, "method": "Periodic cells of alternating semiconductor and contact, each with two interfaces and its own orientation of the contact, which takes the strain. The learned potential PET-MAD chose each cell's endings and arrangement. Our DFT code then relaxed all but the semiconductor's middle in r²SCAN (PAW, 480 eV). A barrier joins r²SCAN's Fermi level to the bulk's HSE06 band edges through the electrostatic potential in that middle, with spin–orbit coupling in the valence edge. It and the interface energy are means of the cell's two interfaces. The interface energy is against the bulk semiconductor and the strained contact, whose strain energy is the learned potential's, at the chemical potentials given, which are in the middle of any range that is left free, and against the pure element for any added atoms. That with no reservoir has each cell at the potentials that favour it least, of those that the two crystals allow with the difference between the two mixed elements held as given. A relaxation has settled once its forces are under 0.12 eV/Å and the next step promises under 0.03 eV, or once they are under 0.35 eV/Å and two steps have gained under 0.03 eV.", "check_against_measurements": {"summary": "This method failed its comparison with measurements on such contacts. Against 47 published barriers of cleanly laid contacts on III–V crystals, nearly all pure metals and two on an antimony-covered face, it was 0.30 eV off (root mean square), and 0.19 eV too low on average. The difference between two contacts on one crystal was 0.22 eV off, which is worse than the 0.17 eV of predicting none, though the difference between two semiconductors under one metal did beat that. These compounds, the ordered alloys and interface energies are unchecked. So these values are this method's, and aren't known to be a real contact's.", "properties": {}}, "notes": ["with one cell, the barrier is that of the arrangement found, and another search could give a different one", "arsenic's chemical potential is against its layers as r²SCAN relaxed them, which lie much further apart than in grey arsenic", "every interface is clean and at 0 K; the search lets the outer 3 to 4 Å of each crystal mix, which for a reactive metal can take up most or all of the contact, as that may be only 11 Å thick", "the search is short and can miss the lowest arrangement, and the barriers have no image lowering or band bending", "the k-mesh is shifted to leave out the zone's centre, so states at a band's very edge aren't sampled; a negative barrier means that the Fermi level lies in the band, and its size is rough", "VASP supplied the band edges' small steps from the k-mesh to the true extrema, and the spin–orbit shift", "the two mixed elements' chemical potentials differ as the energies of formation of InAs and GaAs do, or as nearly as the contact allows", "InGaAs₂ is an ordered crystal, which stands for the alloy with equal parts"], "caution": "Some of these results are doubtful; see the notes after them.", "electron_barrier_eV": -0.03, "hole_barrier_eV": 0.55, "hse06_band_gap_eV": 0.52, "interface_energy_J_per_m2": 1.19, "interface_energy_with_no_reservoir_J_per_m2": 1.56, "values_are": "means over the cells", "cells_without_a_result": 0, "barrier_standard_error_eV": 0.14, "barrier_standard_error_is": "from the 0.14 eV by which such a contact's cells usually scatter", "chemical_potentials_against_the_elements_eV": {"In": -0.36, "Ga": -0.49, "As": -0.36, "Ta": -0.74, "Al": -0.25}, "cells": [{"contact_face": "(110)", "contact_strains_percent": [2.1, -2.3], "area_angstrom2": 69.0, "formula": "Al46As36Ga16In16Ta13", "electron_barrier_eV": -0.03, "hole_barrier_eV": 0.55, "interface_energy_J_per_m2": 1.19, "rough_electron_barriers_at_the_semiconductors_upper_and_lower_faces_from_the_field_in_its_middle_eV": [0.02, -0.08], "k_mesh": [4, 4, 1], "largest_force_eV_per_angstrom": 0.116, "relaxation_settled": true, "thickest_mixed_layer_angstrom": 0.0, "contact_atoms": 59, "contact_atoms_over_3.6_angstrom_from_the_semiconductors": 42, "structure_from_the_learned_potential": {"lattice_angstrom": [[-8.308, 0.0, 0.0], [-4.154, -8.308, 0.0], [0.277, -0.68, 39.486]], "species": ["Al", "Ta", "Ta", "Ta", "Al", "Al", "Al", "Al", "Al", "Al", "Al", "Al", "Ta", "Al", "Al", "Al", "As", "As", "As", "As", "In", "In", "In", "In", "As", "As", "As", "As", "Ga", "Ga", "Ga", "Ga", "As", "As", "As", "As", "In", "In", "In", "In", "As", "As", "As", "As", "Ga", "Ga", "Ga", "Ga", "As", "As", "As", "As", "In", "In", "In", "In", "As", "As", "As", "As", "Ga", "Ga", "Ga", "Ga", "As", "As", "As", "As", "In", "In", "In", "In", "As", "As", "As", "As", "Ga", "Ga", "Ga", "Ga", "As", "As", "As", "As", "Al", "Al", "Al", "Al", "Al", "Al", "Al", "Al", "Al", "Al", "Ta", "Ta", "Ta", "Al", "Al", "Al", "Al", "Al", "Al", "Ta", "Ta", "Ta", "Al", "Al", "Al", "Al", "Al", "Al", "Al", "Al", "Al", "Ta", "Ta", "Ta", "Al", "Al", "Al", "Al", "Al", "Al", "Al", "Al", "Al"], "cartesian_positions_angstrom": [[-8.314, -0.034, -16.003], [-4.165, -0.035, -15.956], [-8.317, -2.822, -15.911], [-4.165, -5.551, -15.908], [-8.316, -5.586, -15.799], [-4.162, -2.793, -15.801], [-6.262, -1.394, -14.662], [-6.216, -6.979, -14.659], [-2.063, -1.396, -14.662], [-10.42, -6.977, -14.66], [-10.387, -4.188, -14.58], [-6.244, -4.186, -14.58], [-8.32, -0.024, -13.354], [-4.162, -0.018, -13.246], [-4.166, -5.452, -13.102], [-8.321, -2.89, -13.098], [-6.236, -4.153, -12.001], [-2.095, -4.164, -12.0], [-6.278, -8.291, -11.861], [-10.361, -8.303, -11.865], [-2.138, -2.103, -10.272], [-6.151, -2.105, -10.263], [-6.3, -6.192, -10.253], [-10.309, -6.201, -10.256], [-8.302, -2.097, -8.731], [-4.151, -6.204, -8.725], [-4.144, -2.101, -8.6], [-8.306, -6.2, -8.591], [-8.306, -4.112, -7.272], [-4.151, -4.186, -7.274], [-4.15, 0.002, -7.256], [0.003, 0.003, -7.354], [-2.074, -4.154, -5.917], [-6.228, -4.153, -5.918], [-6.248, -0.001, -5.938], [-2.053, -0.0, -5.937], [-10.385, -6.231, -4.323], [-6.231, -6.231, -4.323], [-6.231, -2.077, -4.323], [-2.077, -2.077, -4.323], [-8.308, -6.231, -2.726], [-4.154, -6.231, -2.726], [-4.154, -2.077, -2.726], [-8.308, -2.077, -2.726], [-8.308, -4.154, -1.363], [-4.154, -4.154, -1.363], [-4.154, 0.0, -1.363], [0.0, 0.0, -1.363], [-2.077, -4.154, 0.0], [-6.231, -4.154, 0.0], [-6.231, 0.0, 0.0], [-2.077, 0.0, 0.0], [-10.385, -6.231, 1.597], [-6.231, -6.231, 1.597], [-6.231, -2.077, 1.597], [-2.077, -2.077, 1.597], [-8.308, -6.231, 3.195], [-4.154, -6.231, 3.195], [-4.154, -2.077, 3.195], [-8.308, -2.077, 3.195], [-8.308, -4.154, 4.557], [-4.154, -4.154, 4.557], [-4.154, 0.0, 4.557], [0.0, 0.0, 4.557], [-2.078, -4.166, 5.923], [-6.23, -4.187, 5.937], [-6.232, 0.002, 5.924], [-2.075, 0.023, 5.938], [-6.227, -2.091, 7.484], [-2.071, -2.074, 7.485], [-10.406, -6.235, 7.527], [-6.206, -6.235, 7.592], [-4.149, -2.135, 9.07], [-8.303, -2.04, 9.074], [-8.338, -6.24, 9.144], [-4.115, -6.238, 9.226], [-4.259, -0.085, 10.427], [-8.407, -4.092, 10.434], [-8.311, -0.045, 10.562], [-4.152, -4.125, 10.565], [-2.166, -0.09, 11.831], [-6.312, -4.086, 11.841], [-6.211, -0.355, 11.917], [-2.052, -3.826, 11.922], [-7.502, -6.245, 12.674], [-6.033, -2.119, 13.834], [-1.874, -2.075, 13.847], [-10.134, -4.913, 14.064], [-10.129, -7.586, 14.063], [-5.845, -7.669, 14.156], [-5.842, -4.834, 14.162], [-3.914, -0.726, 15.236], [-8.066, -3.468, 15.236], [-3.83, -6.252, 15.284], [-8.019, -6.248, 15.361], [-8.046, -0.734, 15.448], [-3.891, -3.46, 15.454], [-1.81, -2.094, 16.713], [-5.965, -2.105, 16.713], [-10.111, -7.648, 16.75], [-10.113, -4.856, 16.756], [-5.962, -7.648, 16.782], [-5.959, -4.857, 16.787], [-8.043, -3.487, 18.106], [-3.889, -0.709, 18.101], [-3.884, -6.255, 18.106], [-3.879, -3.481, 18.118], [-8.033, -0.722, 18.104], [-8.035, -6.253, 18.101], [-10.116, -4.87, 19.464], [-5.963, -2.102, 19.448], [-5.965, -7.633, 19.467], [-1.81, -2.102, 19.448], [-10.116, -7.634, 19.458], [-5.964, -4.87, 19.475], [-8.041, -6.258, 20.844], [-3.887, -3.474, 20.842], [-8.042, -0.714, 20.81], [-3.878, -6.246, 20.845], [-8.036, -3.494, 20.84], [-3.882, -0.714, 20.813], [-10.113, -7.63, 22.163], [-5.963, -4.867, 22.185], [-1.813, -2.104, 22.159], [-10.117, -4.867, 22.183], [-5.961, -2.104, 22.16], [-5.968, -7.63, 22.167]]}, "structure_relaxed_in_r2scan": {"lattice_angstrom": [[-8.308, 0.0, 0.0], [-4.154, -8.308, 0.0], [0.28, -0.687, 39.489]], "species": ["Al", "Ta", "Ta", "Ta", "Al", "Al", "Al", "Al", "Al", "Al", "Al", "Al", "Ta", "Al", "Al", "Al", "As", "As", "As", "As", "In", "In", "In", "In", "As", "As", "As", "As", "Ga", "Ga", "Ga", "Ga", "As", "As", "As", "As", "In", "In", "In", "In", "As", "As", "As", "As", "Ga", "Ga", "Ga", "Ga", "As", "As", "As", "As", "In", "In", "In", "In", "As", "As", "As", "As", "Ga", "Ga", "Ga", "Ga", "As", "As", "As", "As", "In", "In", "In", "In", "As", "As", "As", "As", "Ga", "Ga", "Ga", "Ga", "As", "As", "As", "As", "Al", "Al", "Al", "Al", "Al", "Al", "Al", "Al", "Al", "Al", "Ta", "Ta", "Ta", "Al", "Al", "Al", "Al", "Al", "Al", "Ta", "Ta", "Ta", "Al", "Al", "Al", "Al", "Al", "Al", "Al", "Al", "Al", "Ta", "Ta", "Ta", "Al", "Al", "Al", "Al", "Al", "Al", "Al", "Al", "Al"], "cartesian_positions_angstrom": [[-8.314, -0.03, -16.019], [-4.16, -0.03, -15.898], [-8.315, -2.816, -15.934], [-4.161, -5.55, -15.93], [-8.314, -5.556, -15.774], [-4.16, -2.812, -15.776], [-6.287, -1.4, -14.667], [-6.189, -6.966, -14.666], [-2.028, -1.403, -14.671], [-10.444, -6.961, -14.672], [-10.39, -4.184, -14.602], [-6.238, -4.182, -14.602], [-8.314, -0.023, -13.344], [-4.159, -0.021, -13.228], [-4.156, -5.492, -13.075], [-8.314, -2.862, -13.083], [-6.231, -4.16, -12.006], [-2.084, -4.159, -12.005], [-6.28, -8.317, -11.839], [-10.346, -8.296, -11.841], [-2.17, -2.133, -10.267], [-6.153, -2.123, -10.277], [-6.31, -6.187, -10.269], [-10.29, -6.18, -10.265], [-8.312, -2.108, -8.734], [-4.148, -6.202, -8.733], [-4.162, -2.092, -8.577], [-8.3, -6.215, -8.572], [-8.306, -4.116, -7.272], [-4.155, -4.191, -7.274], [-4.154, 0.0, -7.24], [0.001, -0.0, -7.374], [-2.077, -4.154, -5.915], [-6.23, -4.154, -5.913], [-6.26, 0.0, -5.934], [-2.047, -0.001, -5.934], [-10.385, -6.231, -4.323], [-6.231, -6.231, -4.323], [-6.231, -2.077, -4.323], [-2.077, -2.077, -4.323], [-8.308, -6.231, -2.726], [-4.154, -6.231, -2.726], [-4.154, -2.077, -2.726], [-8.308, -2.077, -2.726], [-8.308, -4.154, -1.363], [-4.154, -4.154, -1.363], [-4.154, 0.0, -1.363], [0.0, 0.0, -1.363], [-2.077, -4.154, 0.0], [-6.231, -4.154, 0.0], [-6.231, 0.0, 0.0], [-2.077, 0.0, 0.0], [-10.385, -6.231, 1.597], [-6.231, -6.231, 1.597], [-6.231, -2.077, 1.597], [-2.077, -2.077, 1.597], [-8.308, -6.231, 3.195], [-4.154, -6.231, 3.195], [-4.154, -2.077, 3.195], [-8.308, -2.077, 3.195], [-8.308, -4.154, 4.557], [-4.154, -4.154, 4.557], [-4.154, 0.0, 4.557], [0.0, 0.0, 4.557], [-2.079, -4.162, 5.91], [-6.233, -4.187, 5.93], [-6.233, 0.005, 5.913], [-2.078, 0.028, 5.932], [-6.23, -2.088, 7.489], [-2.073, -2.074, 7.49], [-10.407, -6.231, 7.522], [-6.213, -6.233, 7.606], [-4.152, -2.144, 9.069], [-8.307, -2.023, 9.074], [-8.355, -6.235, 9.141], [-4.113, -6.232, 9.215], [-4.273, -0.093, 10.425], [-8.416, -4.075, 10.436], [-8.316, -0.021, 10.574], [-4.154, -4.137, 10.581], [-2.188, -0.041, 11.816], [-6.326, -4.105, 11.84], [-6.218, -0.362, 11.916], [-2.056, -3.814, 11.925], [-7.497, -6.24, 12.709], [-6.021, -2.116, 13.87], [-1.854, -2.089, 13.894], [-10.12, -4.912, 14.083], [-10.117, -7.591, 14.077], [-5.846, -7.69, 14.177], [-5.844, -4.824, 14.191], [-3.91, -0.735, 15.237], [-8.066, -3.47, 15.243], [-3.828, -6.255, 15.222], [-8.004, -6.256, 15.372], [-8.041, -0.738, 15.449], [-3.885, -3.468, 15.456], [-1.805, -2.099, 16.705], [-5.958, -2.109, 16.702], [-10.104, -7.644, 16.744], [-10.104, -4.864, 16.753], [-5.955, -7.647, 16.785], [-5.954, -4.864, 16.795], [-8.036, -3.496, 18.109], [-3.882, -0.709, 18.097], [-3.873, -6.252, 18.11], [-3.875, -3.478, 18.115], [-8.029, -0.722, 18.092], [-8.038, -6.257, 18.107], [-10.109, -4.873, 19.469], [-5.953, -2.098, 19.442], [-5.958, -7.639, 19.463], [-1.804, -2.098, 19.437], [-10.108, -7.639, 19.446], [-5.955, -4.873, 19.475], [-8.035, -6.268, 20.858], [-3.877, -3.477, 20.86], [-8.034, -0.714, 20.793], [-3.873, -6.246, 20.827], [-8.036, -3.495, 20.823], [-3.883, -0.719, 20.819], [-10.117, -7.636, 22.16], [-5.957, -4.869, 22.186], [-1.798, -2.106, 22.156], [-10.112, -4.869, 22.18], [-5.96, -2.108, 22.152], [-5.954, -7.635, 22.16]]}}], "notes_on_the_results": {"notes": ["in cell 1 the two interfaces together are rich in the semiconductor's anions, as the search could choose among a face's endings and add atoms; a real contact with fewer to draw on could have another barrier", "at electron barriers under 0.17 eV the Fermi level is inside r²SCAN's own conduction band, whose electrons may hold the barrier up", "the search could add or remove atoms at the chemical potentials given, as if from a reservoir, and the interface energy includes what that gained; had the two crystals been their only source, with pure elements left over or the alloy's proportions shifted, the same cells would give 1.56 J/m², or less if those elements reacted in turn", "along (001) this ordered alloy is a stack of pure planes, and the search tried only three of each face's four endings, so which parent compound's layer meets the contact, and a surplus of up to a plane, may come from that limit or from only a slight preference", "the calculated gap is 0.2 to 0.4 eV narrower than the measured one"]}, "run_times": ["structure search with the learned potential PET-MAD, 2 runs (127 to 132 atoms): 837 to 838 s each on 16 vCPUs (AMD EPYC).", "r²SCAN relaxation in our DFT code (127 atoms): 97 s on 16 vCPUs (AMD EPYC).", "r²SCAN single point in our DFT code (127 atoms): 741 s on 16 vCPUs (AMD EPYC)."]}